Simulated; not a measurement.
{"formula": "Pt5CdSb", "space_group": "P4/mmm", "property": "orbital make-up of the electronic states", "method": {"name": "r²SCAN, with Löwdin's projections of the states", "program": "our DFT code", "known_error": "In our tests on 61 crystals, our DFT code and VASP agreed within 0.05 eV on a centre and 1 point on a share nine times in ten, but another choice of orbitals often changes a share by 10 to 60% of itself, and typically moves a centre by 0.1 eV, or by 0.3 for an early metal's d and 0.7 for a metal's p."}, "notes": ["Our DFT code projects the states on free atoms' orbitals, made orthogonal by Löwdin's method, and our own script averages over energy, so counts and shares are approximate.", "A shell's centre is the mean energy of the middle 80% of its filled states, over all its element's atoms, and its marks are the means around their 10% and 90% points. Its count includes its share of the bonds, so a formally empty shell has one too.", "In our tests against measurement (in arXiv:1505.05245 and arXiv:2007.11150), r²SCAN put the d states of Zn and Cd 1.6 to 3.2 eV too high.", "Energies are from the Fermi level, and states are counted down to −12 eV, or −17 for Cd 4d, Sb 5s and Sb 5p. A shell may have gaps between its marks, so its centre is a mean and needn't be a level. Weight in a distant band can pull a mark far out, and the centre too.", "Densities of states are of both spins, and are converged to about 5%, except beside narrow peaks and in dips. Those at the Fermi level are averaged over about 0.1 eV, so beside a steep edge they take in its tail.", "The rest of the states lies in shells that aren't named, such as most elements' outer s, or in no orbital, as between the atoms. Most metals' empty p shells aren't projected on, so their neighbours' counts and shares take in part of that weight.", "These states are calculated without spin–orbit coupling, which would split Pt 5d and Sb 5p."], "values": {"filled_shells": {"Pt 5d": {"electrons_per_atom": 9.1, "centre_eV": -2.96, "lower_mark_eV": -5.3, "upper_mark_eV": -1.0}, "Cd 4d": {"electrons_per_atom": 10.0, "centre_eV": -8.69, "lower_mark_eV": -8.9, "upper_mark_eV": -7.5}, "Sb 5s": {"electrons_per_atom": 1.6, "centre_eV": -10.49, "lower_mark_eV": -11.7, "upper_mark_eV": -3.7}, "Sb 5p": {"electrons_per_atom": 3.2, "centre_eV": -4.68, "lower_mark_eV": -7.0, "upper_mark_eV": -0.9}}, "states_at_the_fermi_level_per_eV_per_atom": 0.37, "mean_states_per_eV_per_atom_in_ranges_from_the_fermi_level": {"−1.5 to 0 eV": 1.01, "−0.3 to 0 eV": 0.53, "0 to 0.3 eV": 0.3, "0 to 1.5 eV": 0.29}, "shares_at_the_fermi_level_percent": {"Pt 5d": 71, "Sb 5p": 10, "Sb 5s": 1, "the rest": 17}, "states_at_the_fermi_level_per_eV_per_atom_of_its_element": {"Pt 5d": 0.36, "Cd 4d": 0.013, "Sb 5s": 0.035, "Sb 5p": 0.25}}, "structure": {"cell": {"a": 3.985, "c": 7.687}, "sites": [["Pt", "1a", 0, 0, 0], ["Pt", "4i", 0, 0.5, 0.2664], ["Cd", "1c", 0.5, 0.5, 0], ["Sb", "1b", 0, 0, 0.5]], "relaxed_in": "r²SCAN", "starting_structure": "a calculated one, made by putting other elements into a structure from the Materials Project or the Crystallography Open Database and relaxing it with the learned potential PET-OMat"}, "ground_state": {"method": "r²SCAN", "program": "our DFT code", "energy_above_hull_meV_per_atom": 0, "magnetic_order": "none"}, "notes_on_the_results": {"notes": ["Within 1.5 eV of the Fermi level the density of states, per eV and atom and averaged over about 0.1 eV, is highest (2.07) at the lower end of that range. Within 1.5 eV of the Fermi level it is lowest (0.21) at +0.45 eV."]}, "run_times": {"this_property": ["Our DFT code, r²SCAN single point with density of states (7 atoms, 405 k-points, 2,601-point k-mesh for the density of states): 39 s on 4 vCPUs (Intel Xeon)."]}}